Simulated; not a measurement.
{"formula": "PbSn(PO4)2", "space_group": "P2_1/c", "property": "electronic permittivity and Born charges", "method": {"name": "HSE06 perturbation theory, with the ions held, on the structure from r²SCAN", "program": "dft", "known_error": "In our tests of HSE06 on 19 crystals without moments, the electronic permittivity was typically 2% from the measured one, and at worst 35% too low."}, "notes": ["The indices and the reflectance, at normal incidence, hold well below the gap and above the vibrations, and the polarisability is by Clausius and Mossotti's relation. A single permittivity is a mean over directions, and the single index and the reflectance follow from the mean electronic permittivity. The principal indices are listed lowest first, and the birefringence is their spread.", "Tensors have x along a and y in the plane of a and b, and a Born tensor is that of the atom at its site's listed position, with a row for each direction of the field. An element's sites are numbered in the structure's order.", "The structure's stability wasn't tested in HSE06.", "The values leave out spin–orbit coupling.", "The remaining notes are on the crystal's structure and ground state.", "The gap in r²SCAN is typically 20 to 30% too narrow, by our tests.", "With spin–orbit coupling a gap in r²SCAN is usually too narrow, so it needn't be nearer the real one than the gap without."], "caution": "The crystal's structure or ground state is in some doubt; see the notes after the results.", "structure": {"cell": {"a": 4.856, "b": 14.801, "c": 9.897, "beta": 116.52}, "sites": [["Pb", "4e", 0.1218, 0.0988, 0.4081], ["Sn", "4e", 0.1857, 0.1418, 0.9506], ["P", "4e", 0.1744, 0.7367, 0.8894], ["P", "4e", 0.4485, 0.5239, 0.7038], ["O", "4e", 0.021, 0.6787, 0.4173], ["O", "4e", 0.0681, 0.7336, 0.716], ["O", "4e", 0.1044, 0.5388, 0.662], ["O", "4e", 0.1081, 0.6502, 0.949], ["O", "4e", 0.3695, 0.0046, 0.627], ["O", "4e", 0.4316, 0.1091, 0.8387], ["O", "4e", 0.4698, 0.2486, 0.5365], ["O", "4e", 0.4798, 0.0617, 0.1227]], "relaxed_in": "r²SCAN", "starting_structure": "a calculated one from the Materials Project"}, "values": {"electronic_permittivity": 3.14, "refractive_index": 1.77, "principal_refractive_indices": [1.76, 1.776, 1.777], "birefringence": 0.017, "reflectance_below_the_gap": 0.077, "electronic_polarisability_Å3_per_formula_unit": 15.8, "electronic_permittivity_tensor": [[3.1, 0, -0.01], [0, 3.16, 0], [-0.01, 0, 3.15]], "born_charges_e": [{"site": "Pb", "mean": 3.21, "tensor": [[3.07, 0.02, -0.25], [-0.19, 3.36, -0.08], [-0.19, -0.22, 3.19]]}, {"site": "Sn", "mean": 4.47, "tensor": [[4.42, 0.4, -0.11], [-0.42, 4.57, 0.1], [0.07, -0.14, 4.43]]}, {"site": "P1", "mean": 3.89, "tensor": [[3.94, 0.11, 0.26], [0.1, 3.65, 0.06], [-0.01, -0.11, 4.07]]}, {"site": "P2", "mean": 3.75, "tensor": [[3.68, 0.49, 0.29], [-0.47, 3.54, -0.04], [0, -0.25, 4.03]]}, {"site": "O1", "mean": -1.87, "tensor": [[-2.03, -0.76, 0.51], [-0.79, -2.04, 0.28], [0.53, 0.3, -1.53]]}, {"site": "O2", "mean": -2.0, "tensor": [[-1.06, -0.03, 0.08], [-0.02, -1.85, -0.22], [0.1, -0.08, -3.09]]}, {"site": "O3", "mean": -1.87, "tensor": [[-2.52, 0.46, -0.51], [0.54, -1.59, 0.44], [-0.5, 0.43, -1.52]]}, {"site": "O4", "mean": -1.87, "tensor": [[-1.99, -0.79, 0.63], [-0.81, -2.07, 0.66], [0.62, 0.64, -1.54]]}, {"site": "O5", "mean": -2.07, "tensor": [[-1.65, -0.03, -0.35], [-0.18, -1.55, 0.28], [-0.26, 0.08, -3.01]]}, {"site": "O6", "mean": -1.76, "tensor": [[-1.97, 0.84, 0.44], [0.66, -1.89, -0.37], [0.48, -0.46, -1.41]]}, {"site": "O7", "mean": -1.99, "tensor": [[-2.6, 0.22, -0.89], [0.29, -1.87, 0.14], [-0.79, 0.06, -1.5]]}, {"site": "O8", "mean": -1.89, "tensor": [[-1.29, -0.12, -0.1], [-0.26, -2.26, 0.88], [-0.04, 0.96, -2.12]]}]}, "ground_state": {"method": "r²SCAN", "program": "dft", "energy_above_hull_meV_per_atom": 0, "magnetic_order": "none"}, "notes_on_the_results": {"notes": ["The remaining notes are on the crystal's structure and ground state.", "The ground state's band edges weren't searched for again with spin–orbit coupling, so its gap with that may be too wide."]}, "run_times": {"this_property": ["HSE06 single point (48 atoms, 6 k-points): 46 s on 16 vCPUs (Intel Xeon).", "HSE06 DFPT permittivity and Born charges with their ground state (48 atoms, 6 k-points, further k-points of its own for the field's response): 5.6 min on 32 vCPUs (Intel Xeon).", "Together these used 3.2 vCPU-hours."]}}